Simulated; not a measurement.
{"series": "Ions by the loss of CO from Ru(CO)ₙ(CNMe), in the gas", "what_changes": "the number of CO ligands, n", "about": "These values are gathered from the members' own records, and the series may have further members that aren't given here. A pair of members is compared in the methods that have both. The methods disagree on it if two put it in opposite orders, each by more than any stated margin, and it's otherwise too close to tell if one is within that margin. Signs are counted likewise. A percentage is null where the mean size is within the margin. Agreement between methods doesn't show that they're right.", "quantities": [{"quantity": "the threshold at 0 K of dissociative ionisation, in eV", "methods_and_checks": ["A threshold is the least energy that an electron has to bring for the parts at rest, with no barrier or resonance calculated, and a negative one means that the step gives out energy. Single points in PySCF, in a triple-zeta basis with diffuse functions (quadruple zeta for CCSD(T)), on ωB97X-D3(BJ) structures, with a shared spin–orbit shift and, unless the value is vertical, zero-point energy. A member may never have been made. Each ion has the lowest form that any start reached. Other isomers weren't searched for, and may lie lower. The check that follows covers only the members that are marked as within it. On 16 measured thresholds of dissociative ionisation (of halomethanes, three hydrides and three carbonyls), ωB97M-V is off by a mean of 0.25 eV (2.1%), which passes the limit of 3% that was set beforehand, as do its trends."], "members": [{"member": "e⁻ + Ru(CO)(CNMe) → Ru(CNMe)⁺ + CO + 2 e⁻", "note": "The methods disagree on the spin of Ru(CO)(CNMe): the triplet is lower in ωB97M-V, by up to 0.08 eV. The relaxed Ru(CO)(CNMe) is taken as the singlet in every method. ωB97M-V is 0.62 eV from CCSD(T) for this value, so the main value is unsure. Its own record has more doubts.", "ωB97M-V": 7.77, "PBE0-D3(BJ)": 8.33, "r²SCAN-D4": 8.82, "B2GP-PLYP-D3(BJ)": 8.71, "CCSD(T)": 8.38}, {"member": "e⁻ + Ru(CO)2(CNMe) → Ru(CO)(CNMe)⁺ + CO + 2 e⁻", "note": "ωB97M-V is 0.50 eV from CCSD(T) for this value, so the main value is unsure.", "ωB97M-V": 7.87, "PBE0-D3(BJ)": 8.31, "r²SCAN-D4": 8.56, "B2GP-PLYP-D3(BJ)": 8.69, "CCSD(T)": 8.37}, {"member": "e⁻ + Ru(CO)3(CNMe) → Ru(CO)2(CNMe)⁺ + CO + 2 e⁻", "note": "ωB97M-V lies 0.50 eV outside the other functionals' range for this value, so the main value is unsure. In smaller compounds of transition metals where it did so, CCSD(T) usually lay towards the others.", "ωB97M-V": 7.88, "PBE0-D3(BJ)": 8.38, "r²SCAN-D4": 8.66, "B2GP-PLYP-D3(BJ)": 8.73}, {"member": "e⁻ + Ru(CO)4(CNMe) → Ru(CO)3(CNMe)⁺ + CO + 2 e⁻", "note": "ωB97M-V lies 0.47 eV outside the other functionals' range for this value, so the main value is unsure. In smaller compounds of transition metals where it did so, CCSD(T) usually lay towards the others.", "ωB97M-V": 7.64, "PBE0-D3(BJ)": 8.11, "r²SCAN-D4": 8.39, "B2GP-PLYP-D3(BJ)": 8.42}], "agreement": {"margin": 0.05, "all methods": {"on_each_member's_sign": {"agree": 4, "disagree": 0}, "on_each_pair's_order": {"agree": 3, "disagree": 2, "too_close_to_tell": 1}}, "PBE0-D3(BJ) against ωB97M-V": {"on_each_member's_sign": {"agree": 4, "disagree": 0}, "on_each_pair's_order": {"agree": 3, "disagree": 0, "too_close_to_tell": 3}, "mean_difference": 0.493, "mean_absolute_difference_as_percent_of_the_mean_size": 6.3, "mean_absolute_difference_in_changes_between_members_as_percent_of_their_mean_size": 47.6}, "r²SCAN-D4 against ωB97M-V": {"on_each_member's_sign": {"agree": 4, "disagree": 0}, "on_each_pair's_order": {"agree": 3, "disagree": 2, "too_close_to_tell": 1}, "mean_difference": 0.818, "mean_absolute_difference_as_percent_of_the_mean_size": 10.5, "mean_absolute_difference_in_changes_between_members_as_percent_of_their_mean_size": 135.4}, "B2GP-PLYP-D3(BJ) against ωB97M-V": {"on_each_member's_sign": {"agree": 4, "disagree": 0}, "on_each_pair's_order": {"agree": 3, "disagree": 0, "too_close_to_tell": 3}, "mean_difference": 0.848, "mean_absolute_difference_as_percent_of_the_mean_size": 10.9, "mean_absolute_difference_in_changes_between_members_as_percent_of_their_mean_size": 62.2}, "CCSD(T) against ωB97M-V": {"on_each_member's_sign": {"agree": 2, "disagree": 0}, "on_each_pair's_order": {"agree": 0, "disagree": 0, "too_close_to_tell": 1}, "mean_difference": 0.555, "mean_absolute_difference_as_percent_of_the_mean_size": 7.1, "mean_absolute_difference_in_changes_between_members_as_percent_of_their_mean_size": 110.0}}}, {"quantity": "the threshold at 0 K of dissociative attachment, with the electron on what remains, in eV", "methods_and_checks": ["A threshold is the least energy that an electron has to bring for the parts at rest, with no barrier or resonance calculated, and a negative one means that the step gives out energy. Single points in PySCF, in a triple-zeta basis with diffuse functions (quadruple zeta for CCSD(T)), on ωB97X-D3(BJ) structures, with a shared spin–orbit shift and, unless the value is vertical, zero-point energy. A member may never have been made. Each ion has the lowest form that any start reached. Other isomers weren't searched for, and may lie lower. Thresholds of attachment aren't checked against measurements."], "members": [{"member": "e⁻ + Ru(CO)(CNMe) → Ru(CNMe)⁻ + CO", "note": "The methods disagree on the spin of Ru(CO)(CNMe): the triplet is lower in ωB97M-V, by up to 0.08 eV. The relaxed Ru(CO)(CNMe) is taken as the singlet in every method. In the reference determinant of CCSD(T), Ru(CNMe)⁻ is a mixture of spins (⟨S²⟩ is 1.13, against 0.75 for a pure doublet), which makes CCSD(T) and B2GP-PLYP-D3(BJ) less sure.", "ωB97M-V": 1.02, "PBE0-D3(BJ)": 1.26, "r²SCAN-D4": 1.29, "B2GP-PLYP-D3(BJ)": 1.65, "CCSD(T)": 0.98}, {"member": "e⁻ + Ru(CO)2(CNMe) → Ru(CO)(CNMe)⁻ + CO", "ωB97M-V": 1.02, "PBE0-D3(BJ)": 1.03, "r²SCAN-D4": 0.89, "B2GP-PLYP-D3(BJ)": 0.79, "CCSD(T)": 0.77}, {"member": "e⁻ + Ru(CO)3(CNMe) → Ru(CO)2(CNMe)⁻ + CO", "ωB97M-V": 0.66, "PBE0-D3(BJ)": 0.64, "r²SCAN-D4": 0.48, "B2GP-PLYP-D3(BJ)": 0.57}, {"member": "e⁻ + Ru(CO)4(CNMe) → Ru(CO)3(CNMe)⁻ + CO", "ωB97M-V": 0.19, "PBE0-D3(BJ)": 0.12, "r²SCAN-D4": -0.06, "B2GP-PLYP-D3(BJ)": 0.07}], "agreement": {"margin": 0.05, "all methods": {"on_each_member's_sign": {"agree": 3, "disagree": 1}, "on_each_pair's_order": {"agree": 5, "disagree": 0, "too_close_to_tell": 1}}, "PBE0-D3(BJ) against ωB97M-V": {"on_each_member's_sign": {"agree": 4, "disagree": 0}, "on_each_pair's_order": {"agree": 5, "disagree": 0, "too_close_to_tell": 1}, "mean_difference": 0.04, "mean_absolute_difference_as_percent_of_the_mean_size": 11.8, "mean_absolute_difference_in_changes_between_members_as_percent_of_their_mean_size": 33.7}, "r²SCAN-D4 against ωB97M-V": {"on_each_member's_sign": {"agree": 3, "disagree": 1}, "on_each_pair's_order": {"agree": 5, "disagree": 0, "too_close_to_tell": 1}, "mean_difference": -0.0725, "mean_absolute_difference_as_percent_of_the_mean_size": 28.7, "mean_absolute_difference_in_changes_between_members_as_percent_of_their_mean_size": 56.5}, "B2GP-PLYP-D3(BJ) against ωB97M-V": {"on_each_member's_sign": {"agree": 4, "disagree": 0}, "on_each_pair's_order": {"agree": 5, "disagree": 0, "too_close_to_tell": 1}, "mean_difference": 0.0475, "mean_absolute_difference_as_percent_of_the_mean_size": 37.0, "mean_absolute_difference_in_changes_between_members_as_percent_of_their_mean_size": 91.6}, "CCSD(T) against ωB97M-V": {"on_each_member's_sign": {"agree": 2, "disagree": 0}, "on_each_pair's_order": {"agree": 0, "disagree": 0, "too_close_to_tell": 1}, "mean_difference": -0.145, "mean_absolute_difference_as_percent_of_the_mean_size": 14.2, "mean_absolute_difference_in_changes_between_members_as_percent_of_their_mean_size": null}}}]}